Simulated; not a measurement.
{"formula": "PbMg3Cl8", "space_group": "R-3m", "property": "refractive index and optical absorption", "method": {"name": "r²SCAN with spin–orbit coupling, by independent particles, with the shift that would give HSE06's gap without the coupling, and without excitons, local fields or phonons", "program": "dft", "known_error": "In our tests it missed 15 measured gaps of compounds of Tl, Pb or Bi by 0.4 eV on average, mostly too low, and eight refractive indices were 4% too high."}, "notes": ["Each transition is smeared by 0.1 eV, which limits how well an onset is placed.", "Local fields would lower the index and the absorption most for light polarised perpendicular to its layers. In our tests on four layered semiconductors, that index less the one within the layers was 0.2 to 0.6 too high, so a large birefringence may be half the real one, and a small one many times too small or of the wrong sign.", "In our tests on five halides of Tl or Pb, HSE06's gap with the coupling was 0.4 to 1.0 eV narrower than the measured one.", "The remaining notes are on the crystal's structure and ground state.", "Without spin–orbit coupling, the gap in r²SCAN+rVV10 of a halide of Tl or Pb is typically about 10% too narrow.", "With spin–orbit coupling a gap in r²SCAN+rVV10 is usually too narrow, so it needn't be nearer the real one than the gap without."], "structure": {"cell": {"a": 7.672, "c": 17.321}, "sites": [["Pb", "3a", 0, 0, 0], ["Mg", "9e", 0.5, 0, 0], ["Cl", "6c", 0, 0, 0.2538], ["Cl", "18h", 0.1485, 0.8515, 0.587]], "relaxed_in": "r²SCAN+rVV10", "starting_structure": "a calculated one from the Alexandria database"}, "values": {"refractive_index_at_long_wavelengths": 1.82, "electronic_permittivity": 3.32, "refractive_index_at_589_nm": 1.86, "refractive_index_at_589_nm_by_polarisation": {"across c": 1.89, "along c": 1.81}, "birefringence_at_long_wavelengths": 0.072, "birefringence_at_589_nm": 0.08, "abbe_number": 28, "onset_of_direct_absorption_at_1_per_μm_eV": 4.64, "onset_above_band_gap_eV": 0.44, "onset_of_direct_absorption_at_10_per_μm_eV": 4.64, "direct_absorption_at_589_nm_per_μm": 0, "efficiency_of_an_ideal_solar_cell_0.5_μm_thick_by_direct_absorption_percent": 0.0}, "ground_state": {"method": "r²SCAN+rVV10", "program": "dft", "energy_above_hull_meV_per_atom": 71, "magnetic_order": "none"}, "notes_on_the_results": {"notes": ["Every transition is moved up by 0.55 eV, which without the coupling would make the least direct gap 5.32 eV, as in HSE06. The coupling narrows r²SCAN's least direct gap by 0.68 eV, to 4.09 eV, which the shift makes 4.64 eV. It narrows r²SCAN's band gap by 0.62 eV, and the same change turns the 4.82 eV in HSE06 into 4.20 eV.", "Up to 12 eV, the mean ε₂, smoothed by 0.1 eV, has peaks of 3.8 at 6.1 eV, 2.9 at 8.0 eV, 5.6 at 10.7 eV and 5.3 at 11.6 eV.", "Without the coupling, by the same functional and shift, absorption would reach 1 per μm at 5.32 eV, which is 0.50 eV above its band gap of 4.82 eV; the index at 589 nm would be 1.84; the Abbe number would be 33.5; a film's efficiency would be 0.0%.", "The remaining notes are on the crystal's structure and ground state.", "The crystal's relaxation began in space group C2/m with 12 atoms in the primitive cell, and ended within 0.03 Å of the higher symmetry of space group R-3m."]}, "run_times": {"this_property": ["r²SCAN single point, 2 runs (12 atoms): 10 s (36 k-points) and 18 s (5×5×5 k-mesh) on 4 vCPUs (Intel Xeon).", "r²SCAN single point with band energies, 2 runs (12 atoms, 36 k-points): 7 s (bands at 82 k-points) and 8 s (bands at 78 k-points) on 16 vCPUs (Intel Xeon).", "r²SCAN single point with band energies (12 atoms, 36 k-points, bands at 15 k-points): 11 s on 4 vCPUs (Intel Xeon).", "HSE06 single point with band energies (12 atoms, 3×3×3 k-mesh, bands at 9 k-points): 23 s on 16 vCPUs (Intel Xeon).", "r²SCAN+SOC single point with band energies (12 atoms, 36 k-points, with a search for the band edges over many further k-points): 16 s on 16 vCPUs (Intel Xeon).", "r²SCAN+SOC single point with independent-particle optics (12 atoms, 48 k-points, 1,296-point k-mesh for the optics, 210 bands): 9.6 min on 16 vCPUs (Intel Xeon).", "r²SCAN single point with independent-particle optics (12 atoms, 48 k-points, 1,296-point k-mesh for the optics, 105 bands): 67 s on 16 vCPUs (Intel Xeon).", "r²SCAN single point with independent-particle optics (12 atoms, 60 k-points, 105 bands, k·p interpolation between the k-points): 70 s on 4 vCPUs (Intel Xeon).", "Together these used 3.2 vCPU-hours."]}}